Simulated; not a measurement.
{"formula": "ZrTiO4", "space_group": "P2/c", "property": "point defect", "of": {"defect": "interstitial H"}, "method": {"name": "r²SCAN supercell at one k-point, searched from several starting structures in PBEsol, corrected for its size, and set against HSE06's band edges", "program": "VASP 6.6.1, with our DFT code for the band edges and the permittivity, and pydefect 0.10.1 for the correction", "known_error": "Hydrogen's levels were 0.07 eV from measured ones on average in eight semiconductors, though in wide gaps it came out deep where a shallow state is also seen; formation energies were 0.5 eV off for Schottky and Frenkel pairs, nearly all in halides, and a like calculation of neutral oxygen vacancies was 0.8 eV off."}, "notes": ["Charges from +1 to −1 were calculated, in a supercell of 96 atoms whose images lie 10.4 Å apart. There, at one mean-value k-point, away from Γ, VASP relaxed twelve defect structures with PBEsol, and then, with r²SCAN, the best at each charge that the defect held. A relaxation stops, often at its first step in the second functional, once it is predicted to gain under 4 meV more in the first or 8 meV in the second, and that gain is counted. One that runs out of steps may have up to 50 meV left. The size correction (after Kumagai and Oba) uses a static permittivity of 20 to 43 by axis.", "Only its likeliest places were calculated, so a lower one may have been missed. Only the nearest neighbours are listed, so longer bonds may be left out. In such a compound of Ti, HSE06's gap may be too wide as well as too narrow, and the levels' depths err with it. The edges' error also passes into the formation energies of charged states, and of those with a shallow or localised carrier.", "The remaining notes are on the crystal's structure and ground state.", "In a wide-gap oxide of Ti, V, Nb, Ta, Mo or W, the gap in r²SCAN is typically 0 to 15% below the measured edge of absorption, by our tests."], "caution": "Some of these results are doubtful; see the notes after them.", "values": {"host_band_gap_eV": 4.74, "stable_charges": [1, -1], "transition_levels": [{"charges": "+1/-1", "above_valence_band_eV": 4.01, "below_conduction_band_eV": 0.74}], "formation_energy_with_fermi_level_at_valence_band_top_eV": {"+1": -2.05, "-1": 5.97}, "formation_energy_with_fermi_level_in_mid_gap_eV": 0.33, "growth_for_these_energies": {"favours_the_defect": "most", "chemical_potentials_from_elements_at_0_K_eV": {"H": -0.71}, "in_equilibrium_with": ["H₂ gas at 1000 K and 1 bar"]}}, "structure": {"cell": {"a": 4.901, "b": 5.186, "c": 5.047, "beta": 97.34}, "sites": [["Zr", "2e", 0, 0.237, 0.25], ["Ti", "2f", 0.5, 0.6948, 0.25], ["O", "4g", 0.239, 0.0776, 0.5915], ["O", "4g", 0.2558, 0.4355, 0.9941]], "relaxed_in": "r²SCAN", "starting_structure": "a calculated one from the Alexandria database"}, "ground_state": {"method": "r²SCAN", "program": "our DFT code", "energy_above_hull_meV_per_atom": 5, "magnetic_order": "none"}, "notes_on_the_results": {"notes": ["Aligned by the mean electrostatic potential, HSE06's valence-band top lies 0.70 eV below r²SCAN's, and its conduction-band bottom 0.58 eV above r²SCAN's, whose gap is 3.46 eV with the supercell's settings. Unless it is said below, a deep level stays put while those edges move, so its depth changes by that edge's shift.", "The level (+1/−1) takes more than one electron at once (negative U), and there the charge 0 lies 0.10 eV higher with its electron self-trapped (and its self-interaction taken out).", "At a charge of +1, it has 1 O at 1.00 Å. At a charge of −1, it has 1 Ti at 1.87 Å, 1 Zr at 1.93 Å and 4 O at 2.10 to 2.25 Å.", "The following capture's numbers are only for information, and aren't settled, since one of its two states is never stable. At a charge of 0 the defect can capture a hole from the valence-band top, which frees 4.11 eV. The atoms then move, by 1.4 amu^½ Å in mass-weighted distance, and give 0.75 eV to phonons, so the emission peaks at 3.36 eV. Of that relaxation, 0.26 eV is the correction for the cell's size, mostly for the ions' polarisation beyond it. The motion and its forces are only those within the cell. By the forces that set off that motion, the phonons' mean energy is 81 meV, and so the Huang–Rhys factor is 9.2. That makes the band 0.58 eV wide at half its height in the cold, and 0.61 eV at 300 K. The two states' parabolas cross 3.8 eV up, which is the classical barrier to capture without light. Any error in HSE06's gap passes into these energies. This capture is at the level (+1/0), 4.11 eV above the valence-band top and 0.64 eV below the conduction-band bottom. That isn't among the levels above, since the state at a charge of 0 misses being stable by 0.10 eV where it comes nearest. In that state the electron traps itself. 83% of its orbital is on one Ti. The Ti's 6 bonds to O, of 1.84 to 2.09 Å, lengthen by between 0.01 and 0.10 Å.", "With the Fermi level at the valence-band top, the formation energy is 2.06 eV at a charge of 0. By these runs that charge is never stable.", "H₂ is taken as no richer than at 1000 K and 1 bar, and all else is at 0 K. Steam and hydrogen's other gaseous compounds are counted only as solids at 0 K, so in a crystal that hydrogen reduces easily the true formation energy is higher. With the Fermi level less than 2.05 eV above the valence-band top its energy is below zero, so it would form until it had pushed the Fermi level back."]}, "run_times": {"this_property": ["Our DFT code, r²SCAN single point (12 atoms, 90 k-points): 8 s on 4 vCPUs (AMD EPYC).", "Our DFT code, HSE06 single point with band energies (12 atoms, 40 k-points, bands at 6 k-points): 50 s on 16 vCPUs (AMD EPYC).", "Our DFT code, r²SCAN single point with band energies (12 atoms, 160 k-points, bands at 4 k-points): 12 s on 4 vCPUs (AMD EPYC).", "Our DFT code, r²SCAN DFPT Γ-point phonons, permittivity and Born charges with their ground state (12 atoms, 90 k-points, further k-points of its own for the field's response): 20 s on 16 vCPUs (AMD EPYC).", "pydefect, finite-size charge corrections, 15 runs: 2 to 5 s each on 4 vCPUs (AMD EPYC), summing to 47 s.", "Its runs, timed or not, include those on the perfect crystal, and any on an element, but not those behind its hull of competing phases."]}}